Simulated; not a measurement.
{"material": "amorphous Hf₃₇Si₃₇Zr₂₆ oxynitride with 6% N", "family": "amorphous high-κ oxides", "design": {"base": "Zr", "second": "Si", "second_percent": 37, "third": "Hf", "third_percent": 37, "fourth": null, "fourth_percent": 0, "nitrogen": 6}, "nominal_atomic_percent": {"Hf": 12.58, "N": 3.96, "O": 62.05, "Si": 12.58, "Zr": 8.84}, "method": "One cell of this glass, which learned potentials quenched from the melt and DFT then relaxed. One cell's values scatter about the glass's. Springs kept the hot anions from pairing. So fast a quench leaves more disorder than a real glass has, and the composition may really crystallise or unmix. VASP then calculated the cells in r²SCAN+rVV10 at one k-point, without spin. A cell counts as relaxed if no force is over 0.15 eV/Å. A learned potential proposes how the ions follow a strain or a field, and directions in which it slides are pinned. That can leave one cell's modulus a fifth too high. The moduli are Voigt's averages, an upper bound. Neighbours are counted within 1.32 times the cation's usual distance to its three nearest anions, and their means are over the cations. The mean bond length averages each kind of bond's median. The formation energy is from the elements' crystals and molecules, whose runs had their own cutoff and k-meshes, with no correction. The electrons' responses are plain r²SCAN's. The spectrum is of independent electrons on a finer mesh, with the empty bands raised by HSE06's shift. Tauc's line is fitted where α is 30,000 to 200,000 per cm, and no gap is given where it ends well below the cells' lowest transitions. The index is at 633 nm, from ε∞ in a finite field, with that spectrum's dispersion.", "check_against_measurements": {"summary": "Against measurements on dense films and bulk glasses of oxides and oxynitrides, this method's mean error, and its root-mean-square error in a change, were: density 1% low and 5% (45 cases); Young's modulus 18% low and 21% (29 cases); index 1% high and 3% (34 cases); dielectric constant κ 3% low and 37% (76 cases); Tauc gap 13% low and 23% (31 cases, and 1 with no value). Over amorphous materials of all sorts, they were 1% high and 2% for 50 bond lengths, and 1% high and 13% for 53 coordination numbers. No formation energy or thermal conductivity was compared.", "properties": {"density": {"bar": "met", "least_change_taken_as_resolved": "12%"}, "Young's modulus": {"bar": "missed, with an error in a change of 21% (23% among films), against a bar of 11% and 64% for predicting no change", "least_change_taken_as_resolved": "26%"}, "refractive index": {"bar": "missed, with an error in a change of 4.1% among films, against a bar of 3.5% and 19% for predicting no change", "least_change_taken_as_resolved": "7%"}, "dielectric constant κ": {"bar": "missed, with an error in a change of 37% (45% among films), against a bar of 15% and 90% for predicting no change", "least_change_taken_as_resolved": "57%"}, "Tauc gap": {"bar": "missed, with an error in a change of 23%, against a bar of 9% and 39% for predicting no change", "least_change_taken_as_resolved": "26%"}, "mean bond length": {"bar": "missed, with an error in a change of 2.7% among films, against a bar of 2% and 22% for predicting no change", "least_change_taken_as_resolved": "4%"}, "mean coordination number": {"bar": "missed, with an error in a change of 13% (15% among films), against a bar of 10% and 69% for predicting no change", "least_change_taken_as_resolved": "17%"}}}, "atoms_in_the_cell": {"Hf": 13, "N": 4, "O": 64, "Si": 13, "Zr": 9}, "density_g_per_cm3": 5.44, "youngs_modulus_gpa": 75.904, "mean_coordination": 5.143, "mean_bond_length_angstrom": 1.967, "formation_energy_ev_per_atom": -3.237, "bulk_modulus_gpa": 79.253, "shear_modulus_gpa": 28.315, "failures": [], "structure_from_the_learned_potential": {"cubic_cell_side_angstrom": 11.205, "positions_angstrom": {"Hf": [[4.693, 0.24, 2.793], [0.462, 6.546, 10.029], [6.632, 0.156, 0.343], [10.54, 5.099, 2.366], [2.804, 8.96, 10.359], [10.624, 5.926, 6.115], [6.667, 4.901, 9.362], [4.821, 0.645, 8.495], [7.636, 10.529, 6.846], [2.038, 4.114, 4.598], [5.95, 8.815, 9.255], [9.486, 1.647, 8.881], [6.473, 2.305, 4.838]], "N": [[5.555, 10.041, 1.687], [9.65, 10.369, 6.111], [0.279, 10.867, 2.0], [10.274, 8.097, 9.958]], "O": [[10.291, 1.303, 4.236], [0.346, 8.28, 6.228], [6.748, 6.94, 9.626], [9.741, 3.008, 10.265], [5.633, 1.095, 10.141], [2.37, 3.068, 2.949], [10.419, 1.568, 6.901], [4.555, 7.399, 2.307], [8.817, 10.956, 2.579], [5.011, 2.064, 6.914], [9.041, 6.327, 2.684], [1.37, 10.545, 10.267], [8.781, 4.093, 1.268], [1.703, 8.359, 8.641], [10.941, 2.909, 2.063], [2.959, 8.411, 6.346], [10.476, 6.24, 8.088], [1.314, 5.144, 6.458], [6.484, 5.327, 2.162], [4.14, 9.985, 9.352], [1.717, 2.347, 5.526], [5.282, 4.469, 8.022], [1.442, 5.058, 9.173], [7.147, 9.819, 10.434], [8.031, 1.151, 5.661], [6.828, 4.028, 5.803], [1.509, 10.552, 6.918], [9.7, 0.184, 10.243], [4.791, 8.218, 11.024], [7.02, 7.776, 1.555], [0.718, 6.417, 2.13], [4.005, 4.197, 5.519], [9.855, 8.941, 1.322], [5.43, 3.485, 3.438], [7.702, 5.929, 7.364], [5.448, 0.651, 4.503], [4.853, 6.743, 5.454], [6.172, 3.961, 10.968], [7.93, 0.668, 8.292], [7.955, 3.506, 8.228], [7.826, 2.64, 3.373], [1.874, 8.811, 3.395], [7.8, 8.67, 7.851], [9.424, 4.398, 6.117], [5.393, 1.577, 1.589], [2.806, 1.026, 8.737], [1.989, 1.691, 0.094], [6.93, 9.306, 5.369], [2.654, 0.186, 2.842], [8.607, 5.395, 10.073], [2.536, 9.377, 1.134], [10.789, 5.227, 0.163], [7.877, 1.636, 0.899], [3.029, 5.691, 3.497], [2.913, 3.505, 7.714], [2.036, 7.191, 11.124], [0.478, 1.575, 9.026], [9.288, 7.524, 5.684], [10.388, 9.1, 3.89], [3.302, 6.176, 7.675], [0.134, 4.935, 4.258], [5.807, 10.393, 7.681], [6.879, 6.705, 4.085], [5.321, 7.809, 7.518]], "Si": [[2.22, 4.986, 7.813], [4.023, 7.27, 6.743], [1.748, 10.076, 2.403], [1.613, 8.938, 7.093], [4.418, 3.584, 7.001], [9.665, 0.804, 5.613], [10.173, 8.923, 5.476], [1.669, 0.932, 9.928], [9.432, 4.361, 10.996], [10.077, 9.944, 2.551], [7.47, 6.583, 2.553], [5.496, 8.373, 1.342], [7.996, 4.377, 6.86]], "Zr": [[5.031, 5.474, 3.807], [1.33, 1.323, 7.092], [6.898, 7.533, 5.99], [6.632, 3.306, 1.587], [9.272, 1.706, 2.437], [1.373, 1.759, 1.977], [2.43, 7.293, 2.172], [8.789, 7.21, 8.913], [10.593, 9.843, 10.917]]}}, "structure_relaxed_by_dft": {"cubic_cell_side_angstrom": 11.187, "positions_angstrom": {"Hf": [[4.677, 0.219, 2.81], [0.473, 6.53, 9.991], [6.655, 0.139, 0.372], [10.52, 5.087, 2.36], [2.787, 8.948, 10.338], [10.626, 5.924, 6.092], [6.661, 4.911, 9.346], [4.819, 0.648, 8.504], [7.602, 10.533, 6.825], [2.037, 4.126, 4.589], [5.942, 8.815, 9.25], [9.466, 1.668, 8.856], [6.458, 2.301, 4.816]], "N": [[5.535, 10.013, 1.68], [9.638, 10.356, 6.117], [0.239, 10.835, 1.983], [10.28, 8.093, 9.927]], "O": [[10.29, 1.279, 4.217], [0.342, 8.251, 6.206], [6.743, 6.944, 9.613], [9.737, 3.013, 10.249], [5.63, 1.068, 10.16], [2.395, 3.093, 2.924], [10.412, 1.581, 6.88], [4.552, 7.37, 2.299], [8.755, 10.928, 2.568], [5.021, 2.05, 6.898], [9.037, 6.323, 2.698], [1.356, 10.53, 10.238], [8.77, 4.103, 1.266], [1.693, 8.335, 8.613], [10.924, 2.919, 2.078], [2.957, 8.379, 6.324], [10.479, 6.234, 8.078], [1.316, 5.128, 6.454], [6.486, 5.313, 2.172], [4.129, 9.986, 9.352], [1.723, 2.34, 5.483], [5.273, 4.453, 8.015], [1.437, 5.006, 9.173], [7.165, 9.79, 10.43], [8.026, 1.155, 5.645], [6.808, 4.027, 5.789], [1.503, 10.532, 6.893], [9.676, 0.207, 10.238], [4.777, 8.199, 10.998], [7.013, 7.755, 1.533], [0.719, 6.408, 2.126], [4.001, 4.186, 5.506], [9.791, 8.91, 1.31], [5.414, 3.466, 3.428], [7.68, 5.915, 7.367], [5.451, 0.63, 4.515], [4.86, 6.719, 5.457], [6.174, 3.958, 10.95], [7.903, 0.684, 8.276], [7.954, 3.499, 8.214], [7.827, 2.641, 3.364], [1.854, 8.802, 3.394], [7.787, 8.679, 7.837], [9.415, 4.403, 6.102], [5.423, 1.542, 1.622], [2.804, 1.031, 8.729], [1.98, 1.694, 0.098], [6.902, 9.298, 5.353], [2.628, 0.191, 2.829], [8.601, 5.398, 10.05], [2.499, 9.365, 1.124], [10.78, 5.233, 0.166], [7.881, 1.658, 0.884], [3.026, 5.687, 3.504], [2.91, 3.477, 7.689], [2.037, 7.176, 11.092], [0.466, 1.571, 9.001], [9.251, 7.514, 5.708], [10.338, 9.073, 3.884], [3.298, 6.155, 7.681], [0.141, 4.945, 4.256], [5.784, 10.375, 7.67], [6.868, 6.709, 4.078], [5.316, 7.798, 7.522]], "Si": [[2.218, 4.959, 7.812], [4.025, 7.245, 6.744], [1.715, 10.064, 2.395], [1.611, 8.918, 7.067], [4.422, 3.569, 6.981], [9.659, 0.804, 5.603], [10.142, 8.908, 5.475], [1.657, 0.936, 9.911], [9.426, 4.367, 10.979], [10.018, 9.91, 2.543], [7.466, 6.579, 2.551], [5.486, 8.348, 1.332], [7.984, 4.371, 6.844]], "Zr": [[5.033, 5.466, 3.801], [1.34, 1.33, 7.071], [6.892, 7.528, 5.985], [6.626, 3.3, 1.584], [9.262, 1.692, 2.427], [1.383, 1.782, 1.987], [2.424, 7.279, 2.167], [8.784, 7.217, 8.893], [10.558, 9.831, 10.907]]}}, "run_times": ["melt and quench on the learned potential PET-MAD-S 1.6 (with VASP's single points, to correct its pressure), 6 runs (97 to 103 atoms): 3,352 to 5,430 s each on 4 vCPUs (Intel Xeon).", "r²SCAN+rVV10 relaxation in VASP, 6 runs (97 to 103 atoms): 349 to 503 s each on 16 vCPUs (AMD EPYC, Intel Xeon).", "r²SCAN response to a field in VASP, 4 runs (97 to 103 atoms): 1,400 to 2,302 s each on 16 vCPUs (AMD EPYC).", "r²SCAN+rVV10 force constants in VASP, 4 runs (97 to 103 atoms): 535 to 750 s each on 16 vCPUs (AMD EPYC).", "r²SCAN+rVV10 elastic constants in VASP, 6 runs (97 to 103 atoms): 864 to 1,276 s each on 16 vCPUs (AMD EPYC).", "HSE06 levels in VASP, 4 runs (97 to 103 atoms): 212 to 409 s each on 16 vCPUs (AMD EPYC).", "r²SCAN optical spectrum in VASP, 4 runs (97 to 103 atoms): 563 to 896 s each on 16 vCPUs (AMD EPYC, Intel Xeon)."]}